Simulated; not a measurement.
{"formula": "Sr2Pt4GaGe3", "space_group": "P-4m2", "property": "electric field gradients and quadrupole couplings", "method": {"name": "r²SCAN", "program": "dft", "known_error": "These runs use's own PAW data, which differ from the ground state's."}, "notes": ["The gradients are for atoms at rest. Vzz is the tensor's principal value of largest size. A coupling is the size of eQVzz/h, for the isotope's tabulated quadrupole moment Q (Stone, IAEA, INDC(NDS)-0833, 2021). A site's number counts its element's sites in the structure's order.", "Spin–orbit coupling is left out, which can move the gradients at and beside Pt. In our tests it moved some heavy elements' by next to nothing, and Bi's in Bi₂Se₃ by over half."], "caution": "Some of these results are doubtful; see the notes after them.", "values": {"sites": {"Sr": {"Vzz_1e21_V_per_m2": 1.33, "asymmetry": 0.22, "isotope": "87Sr", "quadrupole_coupling_size_MHz": 9.83, "highest_NQR_line_MHz": 1.63}, "Pt1": {"Vzz_1e21_V_per_m2": 9.79, "asymmetry": 0.0, "Vzz_axis": "along c"}, "Pt2": {"Vzz_1e21_V_per_m2": 9.34, "asymmetry": 0.0, "Vzz_axis": "along c"}, "Pt3": {"Vzz_1e21_V_per_m2": 11.4, "asymmetry": 0.25, "Vzz_axis": "at right angles to c"}, "Ga": {"Vzz_1e21_V_per_m2": -2.57, "asymmetry": 0.0, "isotope": "69Ga", "quadrupole_coupling_size_MHz": 10.6, "highest_NQR_line_MHz": 5.32}, "Ge1": {"Vzz_1e21_V_per_m2": -5.48, "asymmetry": 0.0, "isotope": "73Ge", "quadrupole_coupling_size_MHz": 26.0, "highest_NQR_line_MHz": 4.33}, "Ge2": {"Vzz_1e21_V_per_m2": -1.86, "asymmetry": 0.2, "isotope": "73Ge", "quadrupole_coupling_size_MHz": 8.81, "highest_NQR_line_MHz": 1.46}}}, "structure": {"cell": {"a": 4.402, "c": 10.152}, "sites": [["Sr", "2g", 0, 0.5, 0.2519], ["Pt", "1a", 0, 0, 0], ["Pt", "1b", 0.5, 0.5, 0], ["Pt", "2g", 0, 0.5, 0.6266], ["Ga", "1c", 0.5, 0.5, 0.5], ["Ge", "1d", 0, 0, 0.5], ["Ge", "2g", 0, 0.5, 0.8744]], "relaxed_in": "r²SCAN", "starting_structure": "a calculated one from the Alexandria database"}, "ground_state": {"method": "r²SCAN", "program": "dft", "energy_above_hull_meV_per_atom": 1, "magnetic_order": "none"}, "notes_on_the_results": {"notes": ["By Löwdin's projections in the DFT code, Pt1's d orbitals hold 9.02 electrons, and dxy + dx²−y² − (dxz + dyz)/2 − dz² is −0.06, with z along the axis of Vzz; Pt2's d orbitals hold 9.02 electrons, and dxy + dx²−y² − (dxz + dyz)/2 − dz² is −0.05, with z along the axis of Vzz; Pt3's d orbitals hold 9.00 electrons, and dxy + dx²−y² − (dxz + dyz)/2 − dz² is +0.01, with z along the axis of Vzz. These counts move charge from anions to cations, so they compare only between sites with like neighbours, and to about 0.03 electron. A positive imbalance makes Vzz more positive, but uneven p orbitals, which aren't counted, often outweigh it.", "The gradient at Pt1, Pt2 and Pt3 is what is left of large parts that cancel.", "At Sr, Ga, Ge1 and Ge2, a coarser mesh of k-points may change the gradient by up to a quarter, or by 0.04 × 10²¹ V/m² where it is small.", "We haven't compared a gradient at Pt1, Pt2 and Pt3 with measurement, so the known error doesn't cover it."]}, "run_times": {"this_property": ["r²SCAN single point with electric field gradients (10 atoms, 2,028 k-points): 2.0 min on 4 vCPUs (Intel Xeon).", "r²SCAN single point with electric field gradients on a coarser k-mesh as a check (10 atoms, 968 k-points): 69 s on 4 vCPUs (Intel Xeon).", "r²SCAN single point (10 atoms, 432 k-points): 49 s on 4 vCPUs (AMD EPYC).", "Together these used 16 vCPU-minutes."]}}